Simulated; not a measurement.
{"material": "amorphous Si₈₉La₁₁ oxide", "nominal_atomic_percent": {"La": 3.74, "O": 66.04, "Si": 30.22}, "how_its_cells_were_made": "The learned potential PET-MAD-S 1.6 cooled 6 melts of about 101 atoms (starting temperature 4100 to 4400 K) at 90 to 97 K/ps, with its pressure corrected to DFT's, to 45% of their starting temperature, and then to 300 K in a few ps. VASP, in r²SCAN+rVV10 without spin, then relaxed each glass's atoms and volume at 0 K. Springs kept the hot anions from pairing. So fast a quench leaves more disorder than a real glass has, and the composition may really crystallise or unmix.", "cell": "Number 1 of 6. One cell's values scatter about the glass's.", "atoms_in_the_cell": {"La": 4, "O": 66, "Si": 30}, "structure": {"method": "A learned potential's quench, last relaxed in r²SCAN+rVV10 by our DFT code.", "cubic_cell_side_angstrom": 11.487, "positions_angstrom": {"La": [[2.04, 8.16, 9.14], [1.22, 1.41, 9.63], [9.99, 0.91, 0.41], [4.53, 7.09, 0.88]], "O": [[6.67, 4.84, 5.99], [8.51, 9.28, 2.57], [5.59, 3.23, 8.35], [0.12, 11.39, 6.11], [0.39, 0.29, 3.49], [1.29, 2.21, 7.56], [5.56, 5.21, 1.52], [6.14, 10.46, 9.92], [10.17, 1.15, 9.48], [5.59, 2.29, 10.76], [1.9, 8.97, 11.14], [7.0, 7.16, 2.2], [7.55, 4.96, 3.49], [3.48, 3.15, 3.29], [3.87, 0.31, 10.31], [4.75, 0.03, 7.91], [10.91, 9.45, 0.48], [2.15, 5.26, 4.18], [4.55, 5.51, 7.45], [8.87, 2.79, 0.31], [7.35, 4.13, 10.09], [11.01, 7.28, 10.48], [10.61, 9.33, 7.41], [5.51, 1.6, 3.18], [1.02, 3.54, 2.5], [3.56, 3.25, 6.67], [8.2, 8.42, 7.49], [7.48, 2.08, 4.98], [1.55, 9.15, 6.78], [7.55, 1.62, 9.15], [3.9, 9.31, 9.13], [4.64, 5.84, 4.76], [9.78, 4.92, 10.34], [2.41, 4.27, 0.25], [1.02, 10.73, 8.65], [1.56, 2.78, 5.0], [3.0, 0.79, 6.07], [2.82, 7.53, 5.31], [8.84, 7.85, 0.41], [3.99, 9.84, 5.99], [8.15, 5.2, 0.92], [3.79, 1.76, 1.09], [1.65, 10.09, 1.91], [8.44, 6.64, 5.42], [9.76, 10.53, 4.48], [9.1, 4.03, 5.41], [9.42, 9.19, 9.71], [10.07, 1.65, 4.74], [3.31, 6.4, 10.4], [3.42, 7.13, 2.75], [8.24, 10.95, 0.09], [3.2, 3.99, 9.21], [6.09, 7.38, 6.36], [0.77, 0.02, 11.44], [8.66, 11.03, 7.97], [0.08, 5.27, 0.74], [6.5, 9.08, 0.69], [5.69, 0.06, 0.72], [0.98, 5.34, 9.76], [7.38, 11.33, 3.63], [7.59, 9.13, 5.05], [9.11, 2.0, 7.13], [0.32, 2.68, 0.05], [3.05, 0.5, 3.21], [5.58, 0.37, 5.49], [1.96, 9.88, 4.36]], "Si": [[10.03, 8.48, 11.02], [1.79, 10.98, 3.22], [8.94, 2.43, 5.6], [4.65, 10.7, 9.3], [3.25, 6.44, 4.18], [4.75, 1.13, 11.46], [6.73, 10.56, 11.43], [4.32, 11.39, 6.36], [0.93, 3.87, 0.92], [6.55, 2.82, 9.58], [2.03, 3.71, 3.76], [7.04, 5.5, 2.05], [8.31, 10.06, 3.96], [6.47, 1.0, 4.32], [8.92, 1.09, 8.47], [3.97, 1.75, 2.71], [7.96, 5.12, 5.04], [4.23, 3.98, 7.93], [2.63, 9.1, 5.56], [11.15, 5.67, 10.71], [8.56, 4.21, 11.19], [0.43, 10.27, 7.24], [9.18, 9.52, 8.15], [2.3, 2.25, 6.35], [7.6, 7.89, 6.09], [5.45, 5.9, 6.15], [2.52, 5.0, 10.29], [0.99, 10.01, 0.44], [7.77, 8.37, 1.48], [10.83, 0.23, 4.73]]}}, "density": {"method": "The volume that VASP's r²SCAN+rVV10 gave after the learned potential's quench.", "known_error": "It was 4% from the measured density (root mean square) in 45 oxide glasses and dense films.", "g_per_cm3": 2.69}, "thermal_conductivity": {"method": "Calculated by the harmonic theory of Allen and Feldman, in r²SCAN+rVV10 without spin, by our plane-wave PAW DFT code. That relaxed the cell's atoms again at its volume, to 0.003 eV/Å, and found its force constants by perturbation theory, at 500 eV and Γ. They were interpolated to 4×4×4 wavevectors, with the long-ranged forces of the Born charges. A mode's diffusivity sums its couplings to the others by the heat flux, and we gave that sum's delta function a Gaussian's standard deviation of 1.4 meV, which is four spacings of the lower half of the modes. The modes have Bose–Einstein statistics, and the structure is frozen at every temperature. Anharmonicity, the long free paths of sound waves, any electrons' heat and a film's interfaces are left out.", "known_error": "It usually reads low, and it failed its check on films. For about 55 bulk oxide glasses at room temperature, it gave a median 0.8 of the measured value, and 0.65 to 1.1 for eight in ten. About a quarter of those were measured as diffusivities, which we multiplied by our own heat capacities. For 19 oxide and nitride films the median was 0.8 too, but that range was 0.5 to 1.6, and it predicted the changes between one laboratory's films no better than assuming none. In–Zn and In–Ga–Zn oxides read 0.45 to 0.75, and no oxide of Hf or Zr could be checked. Other temperatures are nearly unchecked, and the cold values can be much lower still, as Si₃N₄'s was at 100 K.", "at_300_k_w_per_m_k": 0.841, "along_x_y_and_z_at_300_k_w_per_m_k": [0.763, 0.822, 0.937], "by_temperature_w_per_m_k": {"100 K": 0.439, "150 K": 0.596, "200 K": 0.705, "250 K": 0.782, "300 K": 0.841, "400 K": 0.921, "500 K": 0.972, "600 K": 1.0}}, "dielectric_response": {"method": "Perturbation theory in r²SCAN+rVV10 by our DFT code, on a shifted 2×2×2 mesh, with the ions' part from the harmonic modes at Γ. One soft mode can dominate that part in a cell.", "known_error": "These weren't themselves checked against measurements. In 356 oxide cells both constants were a median 2% above those of a method in VASP, whose static constant erred by about 25% against measured oxides. That one was 1.6 to 1.8 times too high for five of nine films with much La or Zr, and only 0.4 to 0.6 of the four highest measured constants, those of Nb₂O₅, SrTa₂O₆, LaLuO₃ and a bismuth borate.", "electronic_dielectric_constant": 2.32, "static_dielectric_constant": 5.31, "mean_born_charges_e": {"La": 3.66, "O": -1.7, "Si": 3.25}}, "run_times": ["r²SCAN+rVV10 relaxation, perturbation theory with a field and Allen–Feldman sums in our DFT code (100 atoms): 482 s on 16 vCPUs (AMD EPYC)."]}